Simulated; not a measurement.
{"formula": "Sb2Te2Se", "space_group": "R-3m", "property": "sound speeds, the Debye temperature, and rough estimates of the thermal conductivity", "method": {"name": "Christoffel's equation for sound, starting from the crystal as relaxed in r²SCAN+rVV10", "program": "dft", "run_in": "r²SCAN+rVV10", "by_quantity": ["Debye temperature, longitudinal speed of sound, transverse speed of sound: r²SCAN+rVV10, from the elastic constants"], "in_general": "The elastic constants, from strained cells in the ground state's own method, give the speeds and the Debye temperature. Cahill's model gives the conductivity of a glass, and Slack's formula a rough one for the crystal, with no scattering calculated and the anharmonicity guessed from Poisson's ratio. In our test on 51 measured crystals, with r²SCAN's elastic constants, Slack's was typically off by a factor of 2.6, either way. The ground state's own program gives the stresses. Our own scripts fit the elastic constants to them, and apply the published formulas."}, "values": {"longitudinal_sound_speed_of_a_polycrystal_in_km/s": 3.05, "shear_sound_speed_of_a_polycrystal_in_km/s": 1.8, "Debye_mean_of_the_sound_speeds_in_km/s": 1.91, "highest_sound_speed_in_any_direction_in_km/s": 3.74, "lowest_sound_speed_in_any_direction_in_km/s": 1.43, "acoustic_impedance_of_a_polycrystal_in_MRayl": 18.9, "Debye_temperature_from_the_elastic_constants_in_K": 181, "least_lattice_thermal_conductivity_at_300_K_by_Cahill's_model_in_W/(m_K)": 0.37, "lattice_thermal_conductivity_at_300_K_by_Slack's_formula_in_W/(m_K)": 3.9}, "structure": {"cell": {"a": 4.199, "c": 30.499}, "sites": [["Sb", "6c", 0, 0, 0.3919], ["Te", "6c", 0, 0, 0.218], ["Se", "3a", 0, 0, 0]], "relaxed_in": "r²SCAN+rVV10", "starting_structure": "a measured one from the Crystallography Open Database"}, "notes_on_the_results": {"notes": ["Sound, from the elastic constants by the DFT code's r²SCAN+rVV10: in a polycrystal 3.05 km/s lengthwise and 1.80 in shear, from a bulk modulus of 31.1 GPa, a shear modulus of 19.9 GPa and a density of 6.18 g/cm³. Its acoustic impedance is 18.9 MRayl.", "The three waves' speeds in km/s are 3.66, 2.39 and 1.43 along a; 2.31, 1.64 and 1.64 along c. Over all directions they range from 1.43 to 3.74.", "Debye temperature: 181 K, from a mean speed of 1.91 km/s, which is over the single crystal's directions and weights the slowest waves most.", "Cahill's model gives 0.37 W/(m K) at 300 K for the conductivity that its lattice would have as a glass, which is roughly the least that it could have.", "Slack's formula gives 3.9 W/(m K) at 300 K, for 5 atoms in the primitive cell and a Grüneisen parameter of 1.43, which is only guessed from Poisson's ratio, 0.24. No scattering of phonons was calculated."]}, "run_times": {"this_calculation": ["r²SCAN+rVV10 relaxation in a fixed cell for the elastic constants, 5 runs (5 atoms, 16×16×16 k-mesh): from 80 s (3 steps) to 3.5 min (4 steps) on 16 vCPUs, summing to 13 min.", "r²SCAN+rVV10 single point for the elastic constants (5 atoms, 16×16×16 k-mesh): 73 s on 4 vCPUs (Intel Xeon 6975P-C).", "Together these used 3.4 vCPU-hours."]}}